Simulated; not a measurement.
{"material": "amorphous SiO₂/largely crystalline HfO₂ with an oxide layer of 50% B and 50% Sc, at 10.9×10¹⁴ cations/cm²", "family": "thinner and thicker dipole layers between amorphous silica and largely crystalline hafnia", "design": {"dopant": "Sc", "codopant": "B", "share": 50, "cations": 12}, "added_cations_1e14_per_cm2": {"B": 5.44, "Sc": 5.44}, "method": "Learned potentials made this structure. NEP89 quenched the two films, and PET-MAD relaxed them, and then, with every mass set to 25 u, melted the middle of the stack at 5000 K, held it at 3200 K for 4.5 ps, cooled it to 1400 K in 9 ps and then to 100 K, and relaxed it. r²SCAN at 500 eV (PAW, Γ point, dipole correction) then relaxed it for up to 12 steps, towards 0.12 eV/Å. Atoms tagged 0 stayed where the potentials put them, and those tagged 2 moved as one body. The undoped stacks' and crystalline oxides' values were calculated beforehand in the DFT code, with the same PAW files. A threshold shift is the vacuum step of a blank, which is the same stack with a layer of HfO₂, less this stack's. The blank's layer has as many cations as this one. What HSE06 adds to the blank is taken from a blank with eight. No cell was tested for whether bonds still join the silica to the hafnia.", "check_against_measurements": "At this dose the method failed its check. With La, Al and Y, mean shifts from the blank were 0.37 V off, where predicting no shift gives 0.29, though the three came out in the measured order. From the stack with no layer, which wasn't the check's zero, they were 0.20 V off. The measured values were interpolated or scaled from other doses, and the other elements and quantities are unchecked at this one. No measured shift was compared for B. Measured with Sc alone, in other stacks: −0.05 V for a whole film of its oxide, with fixed charge taken out (Adachi et al., ECS Transactions 11(4), 157, 2007).", "limits": "There is no silicon channel, gate metal or fixed charge, and the layer was put at the interface by hand. The potentials have no explicit long-range electrostatics. PET-MAD's energies favour large dipoles more than r²SCAN's do, so it probably exaggerates differences between layers. The slab's free faces can set its gap. The melt's height is fixed by an assumed volume for each oxide, which the added thickness mostly repeats.", "note": "This is one small glass. Its step scatters from glass to glass by 0.6 to 1.2 V, depending on the layer, so only the mean of many is a prediction. A state's shares are as the DFT code divides it among the atoms, and another division would give other shares.", "zero_of_the_shifts": "The blank only adds HfO₂ to HfO₂, which should shift nothing, yet its vacuum step lies 0.41 ± 0.05 V from that of the stack with no layer, for an unknown cause. So the zero of these shifts is unsure by about that much, and those from the blank were mostly more negative than the measured ones. This layer's mean shift is negative from the blank and positive from the stack with no layer, so the calculation doesn't show which way it moves a threshold.", "threshold_shift_of_all_cells_V": {"mean": -0.246, "standard_error": 0.081, "cells": 127, "mean_from_the_stack_with_no_layer": 0.161}, "r2SCAN": {"vacuum_step_hafnia_less_silica_eV": -2.567, "slab_gap_eV": 3.968, "highest_filled_state_shares": {"O": 0.95, "Si": 0.03, "Hf": 0.0, "Sc": 0.01, "B": 0.0}, "lowest_empty_state_shares": {"O": 0.39, "Si": 0.0, "Hf": 0.61, "Sc": 0.0, "B": 0.0}, "threshold_shift_V": 1.114, "largest_force_left_eV_per_angstrom": 0.052, "dopants": {"B": {"effective_coordination_number": 3.06, "oxygen_bond_angstrom": 1.384, "share_of_its_oxygens_on_Si": 0.0, "share_of_its_oxygens_on_Hf": 0.89}, "Sc": {"effective_coordination_number": 4.33, "oxygen_bond_angstrom": 2.032, "share_of_its_oxygens_on_Si": 0.35, "share_of_its_oxygens_on_Hf": 0.61}}, "Si_O_Si_bridges": 43, "oxygens_on_one_Si": 10, "O_O_bonds": 0}, "structure_from_the_learned_potentials": {"cell_angstrom": [10.5, 10.5, 30.0], "elements": "O Si O Si O O Si Si O Si O Si O O O O Si O O O O Si Si O O O Si O O O O O Si O O O O Si O O O O Si O O Si Si Si O O O Si O O Si O O O O O O Si Si O O O O O Si Si Si Si O O O O O Hf O Hf O Hf O O O O Hf O O O Hf O O O Hf Hf O O O O O Hf O O O Hf O O O O O Hf Hf Hf Hf Hf Hf O O Hf O O O O Hf Hf O Hf O O Hf O Hf O O O O Hf Hf Hf O O O O Sc O O B O Sc O B O O B O Sc Sc O O O O B O O O O O O O B Sc B Sc", "tags": "110001111000001110101000011001101010100010010100000011001001111111111100121211121111221212211211111221221222122112122122212212122222111122121211111111111111111111111111111111", "positions_angstrom": [[2.384, 10.282, 12.872], [6.892, 1.689, 12.672], [5.775, 4.204, 5.662], [0.482, 7.724, 6.305], [7.397, 4.171, 7.672], [2.859, 3.699, 10.045], [5.85, 0.81, 10.193], [3.109, 8.838, 12.591], [4.314, 4.48, 12.095], [7.151, 4.893, 6.225], [1.87, 5.605, 8.54], [2.647, 4.184, 8.551], [4.549, 8.046, 6.563], [10.038, 4.964, 7.537], [6.601, 2.181, 9.658], [9.16, 5.533, 12.418], [6.551, 6.509, 9.922], [0.224, 9.252, 5.761], [7.717, 7.64, 9.72], [6.677, 8.81, 7.676], [5.713, 0.975, 11.806], [1.114, 0.074, 6.213], [10.056, 5.0, 5.905], [2.691, 8.866, 8.466], [0.391, 0.531, 7.582], [9.977, 8.775, 17.594], [2.916, 3.776, 11.657], [0.072, 7.45, 7.881], [1.223, 1.496, 5.432], [10.094, 5.848, 9.992], [0.449, 1.54, 12.096], [8.544, 4.627, 5.401], [3.158, 9.774, 9.767], [0.797, 4.043, 5.425], [2.962, 2.194, 12.065], [3.434, 2.932, 5.716], [6.903, 10.111, 10.029], [5.918, 7.465, 7.194], [4.088, 4.281, 7.815], [10.306, 6.548, 5.423], [6.12, 5.439, 13.9], [8.363, 1.619, 7.767], [0.286, 5.98, 8.561], [9.431, 3.469, 10.871], [2.669, 10.062, 6.267], [5.409, 4.116, 13.238], [9.507, 0.617, 8.389], [7.537, 9.067, 9.022], [5.611, 6.534, 8.486], [2.092, 7.518, 6.253], [8.942, 9.605, 8.494], [4.738, 3.371, 6.619], [8.354, 1.357, 12.047], [9.827, 1.126, 9.86], [7.131, 2.637, 8.156], [1.788, 3.089, 7.679], [0.662, 8.408, 15.359], [5.706, 2.26, 7.389], [6.842, 6.506, 6.257], [0.814, 6.007, 14.941], [4.468, 0.247, 9.524], [9.621, 1.912, 11.223], [1.719, 7.355, 14.707], [5.784, 6.891, 11.283], [8.515, 6.222, 16.373], [3.414, 8.731, 11.002], [4.498, 8.662, 13.456], [2.025, 0.303, 10.331], [1.948, 0.97, 11.828], [8.986, 5.049, 10.894], [1.808, 2.898, 6.041], [3.081, 8.616, 6.901], [7.714, 8.709, 13.348], [1.987, 9.029, 24.595], [8.929, 2.748, 21.089], [5.487, 9.027, 24.591], [5.498, 5.451, 20.991], [0.113, 6.609, 20.374], [3.643, 0.534, 18.875], [3.738, 2.63, 24.157], [0.198, 0.454, 18.941], [3.68, 1.73, 20.556], [5.224, 2.908, 20.624], [2.035, 2.818, 20.321], [3.74, 4.099, 22.766], [7.239, 4.098, 22.775], [6.751, 5.476, 15.988], [1.996, 6.586, 24.54], [8.661, 7.461, 19.892], [0.236, 4.102, 22.778], [7.236, 2.625, 24.162], [7.009, 1.219, 14.209], [5.79, 7.694, 19.943], [8.986, 6.585, 24.546], [3.936, 6.639, 20.454], [0.185, 1.777, 20.494], [3.05, 7.333, 15.605], [6.155, 5.74, 18.129], [0.54, 8.521, 20.133], [1.99, 3.778, 24.587], [7.241, 1.373, 22.576], [5.306, 9.503, 19.269], [3.745, 6.628, 22.581], [0.229, 1.376, 22.58], [9.096, 5.23, 20.898], [5.49, 5.217, 23.063], [0.234, 9.348, 22.781], [7.24, 6.626, 22.584], [7.678, 3.974, 19.603], [3.736, 9.348, 22.774], [8.985, 3.777, 24.595], [3.402, 3.022, 15.903], [8.386, 1.988, 15.422], [3.738, 7.879, 24.168], [1.889, 9.742, 19.228], [0.237, 7.881, 24.175], [8.987, 5.218, 23.071], [3.419, 8.46, 19.696], [5.488, 1.334, 24.527], [7.237, 7.878, 24.171], [3.736, 1.373, 22.575], [9.011, 0.183, 20.883], [7.239, 9.345, 22.777], [5.488, 6.584, 24.541], [9.211, 9.334, 19.385], [0.235, 2.63, 24.165], [3.815, 5.441, 18.8], [5.488, 10.461, 23.058], [0.239, 6.628, 22.589], [8.985, 9.029, 24.599], [1.985, 10.465, 23.064], [5.484, 3.776, 24.588], [7.138, 6.026, 20.001], [4.754, 4.613, 16.712], [5.431, 0.212, 20.892], [0.509, 6.095, 18.483], [1.985, 1.338, 24.532], [8.985, 10.465, 23.065], [6.99, 2.127, 20.557], [1.99, 5.218, 23.065], [2.227, 10.021, 17.218], [8.983, 1.335, 24.538], [2.001, 5.758, 20.797], [1.983, 0.316, 20.945], [1.693, 4.386, 18.944], [3.803, 1.191, 16.435], [6.631, 1.356, 18.742], [8.443, 9.481, 14.02], [2.074, 7.702, 13.152], [0.174, 4.792, 13.439], [6.646, 3.28, 12.605], [7.39, 0.492, 18.031], [7.478, 3.604, 15.91], [4.652, 3.304, 14.383], [3.573, 0.156, 17.311], [0.054, 1.596, 15.942], [4.564, 8.518, 15.553], [10.247, 6.899, 16.702], [10.241, 3.585, 19.448], [1.725, 2.938, 14.765], [2.259, 3.532, 17.414], [7.316, 9.664, 18.548], [9.025, 3.88, 20.182], [9.206, 10.205, 14.724], [8.237, 0.792, 17.054], [9.879, 3.117, 14.38], [4.66, 9.624, 17.297], [7.488, 5.192, 10.237], [1.646, 4.536, 12.244], [6.071, 7.396, 15.415], [0.477, 2.532, 15.036], [6.149, 7.372, 13.138], [4.852, 5.228, 17.914], [0.252, 10.098, 16.321]]}, "structure_after_r2SCAN": {"cell_angstrom": [10.5, 10.5, 30.0], "elements": "O Si O Si O O Si Si O Si O Si O O O O Si O O O O Si Si O O O Si O O O O O Si O O O O Si O O O O Si O O Si Si Si O O O Si O O Si O O O O O O Si Si O O O O O Si Si Si Si O O O O O Hf O Hf O Hf O O O O Hf O O O Hf O O O Hf Hf O O O O O Hf O O O Hf O O O O O Hf Hf Hf Hf Hf Hf O O Hf O O O O Hf Hf O Hf O O Hf O Hf O O O O Hf Hf Hf O O O O Sc O O B O Sc O B O O B O Sc Sc O O O O B O O O O O O O B Sc B Sc", "tags": "110001111000001110101000011001101010100010010100000011001001111111111100121211121111221212211211111221221222122112122122212212122222111122121211111111111111111111111111111111", "positions_angstrom": [[2.265, 10.296, 12.87], [6.761, 1.734, 12.646], [5.775, 4.204, 5.662], [0.482, 7.724, 6.305], [7.397, 4.171, 7.672], [2.803, 3.662, 10.037], [5.815, 0.812, 10.155], [2.961, 8.849, 12.564], [4.229, 4.508, 12.046], [7.151, 4.893, 6.225], [1.87, 5.605, 8.54], [2.647, 4.184, 8.551], [4.549, 8.046, 6.563], [10.038, 4.964, 7.537], [6.586, 2.185, 9.652], [9.119, 5.622, 12.409], [6.533, 6.514, 9.919], [0.224, 9.252, 5.761], [7.699, 7.649, 9.739], [6.677, 8.81, 7.676], [5.619, 1.005, 11.758], [1.114, 0.074, 6.213], [10.056, 5.0, 5.905], [2.691, 8.866, 8.466], [0.391, 0.531, 7.582], [9.686, 8.949, 17.494], [2.826, 3.794, 11.639], [0.072, 7.45, 7.881], [1.223, 1.496, 5.432], [10.08, 5.843, 9.986], [0.346, 1.517, 12.125], [8.544, 4.627, 5.401], [3.109, 9.796, 9.755], [0.797, 4.043, 5.425], [2.844, 2.225, 12.103], [3.434, 2.932, 5.716], [6.876, 10.117, 10.016], [5.918, 7.465, 7.194], [4.088, 4.281, 7.815], [10.306, 6.548, 5.423], [5.935, 5.499, 13.909], [8.363, 1.619, 7.767], [0.286, 5.98, 8.561], [9.408, 3.504, 10.963], [2.669, 10.062, 6.267], [5.255, 4.16, 13.244], [9.507, 0.617, 8.389], [7.537, 9.067, 9.022], [5.611, 6.534, 8.486], [2.092, 7.518, 6.253], [8.942, 9.605, 8.494], [4.738, 3.371, 6.619], [8.241, 1.408, 12.057], [9.763, 1.16, 9.869], [7.131, 2.637, 8.156], [1.788, 3.089, 7.679], [0.436, 8.503, 15.259], [5.706, 2.26, 7.389], [6.842, 6.506, 6.257], [0.623, 6.085, 14.94], [4.432, 0.241, 9.5], [9.536, 1.928, 11.242], [1.52, 7.432, 14.681], [5.737, 6.901, 11.265], [8.216, 6.316, 16.385], [3.311, 8.742, 10.993], [4.341, 8.683, 13.434], [1.982, 0.338, 10.324], [1.855, 0.99, 11.823], [8.962, 5.086, 10.902], [1.808, 2.898, 6.041], [3.081, 8.616, 6.901], [7.556, 8.758, 13.285], [1.496, 9.258, 24.493], [8.462, 2.966, 21.005], [4.996, 9.256, 24.489], [5.016, 5.66, 20.897], [-0.347, 6.824, 20.266], [3.209, 0.728, 18.787], [3.247, 2.858, 24.055], [-0.234, 0.663, 18.859], [3.213, 1.937, 20.45], [4.762, 3.106, 20.524], [1.565, 3.036, 20.271], [3.249, 4.328, 22.664], [6.748, 4.326, 22.673], [6.446, 5.585, 15.998], [1.505, 6.815, 24.437], [8.222, 7.684, 19.775], [-0.254, 4.331, 22.676], [6.745, 2.854, 24.059], [6.787, 1.255, 14.188], [5.327, 7.911, 19.911], [8.495, 6.814, 24.444], [3.465, 6.86, 20.356], [-0.286, 1.995, 20.388], [2.835, 7.469, 15.602], [5.731, 5.972, 18.086], [0.085, 8.729, 20.05], [1.5, 4.006, 24.485], [6.75, 1.601, 22.473], [4.855, 9.714, 19.204], [3.254, 6.856, 22.479], [-0.262, 1.605, 22.478], [8.627, 5.443, 20.803], [4.999, 5.445, 22.961], [-0.256, 9.576, 22.679], [6.749, 6.854, 22.482], [7.21, 4.185, 19.507], [3.245, 9.576, 22.672], [8.494, 4.005, 24.493], [3.089, 3.21, 15.857], [8.079, 2.123, 15.416], [3.247, 8.107, 24.066], [1.435, 9.942, 19.129], [-0.254, 8.109, 24.072], [8.496, 5.446, 22.969], [2.967, 8.674, 19.612], [4.997, 1.562, 24.425], [6.746, 8.106, 24.069], [3.245, 1.601, 22.473], [8.516, 0.385, 20.754], [6.748, 9.573, 22.674], [4.998, 6.812, 24.438], [8.78, 9.555, 19.226], [-0.256, 2.858, 24.063], [3.375, 5.699, 18.686], [4.997, 10.69, 22.956], [-0.252, 6.857, 22.487], [8.494, 9.257, 24.497], [1.494, 10.693, 22.962], [4.994, 4.004, 24.486], [6.68, 6.263, 19.949], [4.39, 4.783, 16.664], [4.946, 0.427, 20.82], [0.14, 6.301, 18.407], [1.494, 1.566, 24.43], [8.494, 10.694, 22.962], [6.53, 2.334, 20.443], [1.499, 5.447, 22.963], [1.861, 10.195, 17.133], [8.492, 1.563, 24.436], [1.532, 5.955, 20.722], [1.522, 0.524, 20.848], [1.274, 4.579, 18.862], [3.437, 1.376, 16.361], [6.156, 1.489, 18.652], [8.254, 9.556, 13.952], [1.918, 7.717, 13.122], [0.096, 4.804, 13.419], [6.516, 3.326, 12.654], [6.94, 0.631, 17.955], [7.139, 3.699, 15.93], [4.414, 3.404, 14.374], [3.189, 0.333, 17.224], [-0.243, 1.737, 15.944], [4.363, 8.644, 15.511], [9.947, 7.041, 16.602], [9.771, 3.796, 19.343], [1.374, 3.147, 14.746], [1.964, 3.652, 17.418], [6.855, 9.797, 18.444], [8.553, 4.092, 20.084], [8.981, 10.313, 14.66], [7.862, 0.928, 17.046], [9.55, 3.229, 14.355], [4.278, 9.814, 17.227], [7.466, 5.198, 10.242], [1.58, 4.594, 12.224], [5.855, 7.507, 15.394], [0.143, 2.674, 15.03], [5.989, 7.416, 13.113], [4.435, 5.456, 17.84], [-0.016, 10.21, 16.171]]}, "run_times": ["melt and quench of 2 cells with the learned potential PET-MAD, 64 runs (174 atoms): 3,039 to 5,379 s each on 4 vCPUs (AMD EPYC).", "r²SCAN relaxation, 127 runs (174 atoms): 98 to 826 s each on 16 vCPUs (AMD EPYC, Intel Xeon).", "HSE06 single point, 4 runs (174 atoms): 584 to 919 s each on 16 vCPUs (AMD EPYC, Intel Xeon)."]}